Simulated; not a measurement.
{"formula": "RbHSO4", "space_group": "P2_1/c", "property": "electronic permittivity and Born charges", "method": {"name": "HSE06 perturbation theory, with the ions held, on the structure from r²SCAN", "program": "dft", "known_error": "In our tests of HSE06 on 19 crystals without moments, the electronic permittivity was typically 2% from the measured one, and at worst 35% too low, but no tested crystal was molecular or hydrogen-bonded."}, "notes": ["The indices and the reflectance, at normal incidence, hold well below the gap and above the vibrations, and the polarisability is by Clausius and Mossotti's relation. A single permittivity is a mean over directions, and the single index and the reflectance follow from the mean electronic permittivity. The principal indices are listed lowest first, and the birefringence is their spread.", "Tensors have x along a and y in the plane of a and b, and a Born tensor is that of the atom at its site's listed position, with a row for each direction of the field. An element's sites are numbered in the structure's order.", "The structure's stability wasn't tested in HSE06.", "The remaining notes are on the crystal's structure and ground state.", "The gap in r²SCAN is typically 20 to 30% too narrow, by our tests."], "structure": {"cell": {"a": 7.435, "b": 7.801, "c": 7.492, "beta": 108.77}, "sites": [["Rb", "4e", 0.201, 0.1256, 0.1968], ["H", "4e", 0.3836, 0.6971, 0.932], ["S", "4e", 0.2505, 0.6242, 0.2077], ["O", "4e", 0.097, 0.7532, 0.6334], ["O", "4e", 0.2028, 0.0126, 0.816], ["O", "4e", 0.3302, 0.559, 0.0649], ["O", "4e", 0.4245, 0.7278, 0.3428]], "relaxed_in": "r²SCAN", "starting_structure": "a calculated one from the Materials Cloud three-dimensional crystals database, as copied in the data set Massive Atomic Diversity"}, "values": {"electronic_permittivity": 2.17, "refractive_index": 1.47, "principal_refractive_indices": [1.451, 1.473, 1.498], "birefringence": 0.047, "reflectance_below_the_gap": 0.037, "electronic_polarisability_Å3_per_formula_unit": 6.9, "electronic_permittivity_tensor": [[2.16, 0, -0.07], [0, 2.17, 0], [-0.07, 0, 2.19]], "born_charges_e": [{"site": "Rb", "mean": 1.29, "tensor": [[1.31, -0.01, -0.01], [-0.04, 1.31, 0], [0, -0.05, 1.23]]}, {"site": "H", "mean": 0.78, "tensor": [[0.52, 0.3, -0.33], [0.31, 0.78, -0.44], [-0.52, -0.66, 1.03]]}, {"site": "S", "mean": 3.27, "tensor": [[3.2, -0.15, -0.29], [0.11, 3.2, -0.11], [-0.16, 0.2, 3.41]]}, {"site": "O1", "mean": -1.28, "tensor": [[-1.38, -0.46, -0.21], [-0.37, -1.36, -0.26], [-0.23, -0.26, -1.1]]}, {"site": "O2", "mean": -1.3, "tensor": [[-1.1, 0.31, 0.31], [0.34, -1.56, -0.46], [0.28, -0.35, -1.23]]}, {"site": "O3", "mean": -1.44, "tensor": [[-1.42, 0.14, 0.68], [0.08, -1.12, -0.04], [0.81, -0.05, -1.78]]}, {"site": "O4", "mean": -1.32, "tensor": [[-1.13, -0.09, -0.15], [-0.15, -1.25, -0.57], [-0.17, -0.76, -1.57]]}]}, "measured": ["Measured: refractive index 1.473 (at 589 nm, only one index listed).", "Measured: refractive index 1.473."], "ground_state": {"method": "r²SCAN", "program": "dft", "energy_above_hull_meV_per_atom": 0, "magnetic_order": "none"}, "run_times": {"this_property": ["HSE06 single point (28 atoms, 6 k-points): 8 s on 16 vCPUs (AMD EPYC).", "HSE06 DFPT permittivity and Born charges with their ground state (28 atoms, 6 k-points, further k-points of its own for the field's response): 67 s on 16 vCPUs (AMD EPYC).", "Together these used 20 vCPU-minutes."]}}